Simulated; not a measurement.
{"formula": "Pb2VOF6", "space_group": "C2/c", "property": "effective masses", "method": {"name": "r²SCAN+U without spin–orbit coupling or phonons, as the bare bands' conductivity masses, averaged over each edge's carriers at 300 K", "program": "The DFT code and BoltzTraP2 26.3.1"}, "notes": ["A carrier's mass is the harmonic mean over directions.", "The distance to the next band is the least at one k-point, among the states within 0.1 eV of the edge.", "A density-of-states mass is that of one band with both spins which would hold as many carriers.", "Spin–orbit coupling on its heavy atoms can change the masses markedly.", "The moments are held in their order, which a real crystal may have lost at 300 K. Another order, even of nearly the same energy, can halve or double a heavy mass.", "Values are capped at 50 mₑ. A heavier mass is only rough, and the interpolation's noise can make it far too light.", "These masses can depend strongly on the U, and with the same U two codes differed by a quarter in one of our tests. Real carriers in such a crystal may hop as small polarons, which are left out.", "Coordinates of k are in the reciprocal axes of the conventional cell.", "The remaining notes are on the crystal's structure and ground state.", "In our tests on five chlorides and bromides, the gap in r²SCAN with a U was up to 1.5 eV too narrow. We have tested no fluoride, whose gap may be several eV too narrow.", "r²SCAN+U can choose the wrong magnetic order, or give one to a crystal that really has none.", "A U can give moments to a compound with one d electron that really has none, as it does the metal SrVO₃, and VO₂, whose ions really pair."], "caution": "Some of these results are doubtful; see the notes after them.", "values": {"electron_mass_mₑ": 8.2, "electron_masses_by_direction_mₑ": {"at 13° from the normal to the ab plane": 5.4, "along b": 11, "at 13° from a": 12}, "electron_density_of_states_mass_mₑ": 5.5, "effective_density_of_conduction_states_at_300_K_per_cm3": 3.3e+20, "conduction_bottom_at": "near k = (0.29, 0, −0.46)", "distance_to_the_next_conduction_band_of_its_spin_eV": 0.0, "distance_to_the_conduction_bottom_of_the_other_spin_eV": 0.73, "hole_mass_mₑ": 19, "hole_masses_by_direction_mₑ": {"at 9° from the normal to the bc plane": 8.9, "at 9° from c": 24, "along b": "over 50"}, "hole_density_of_states_mass_mₑ": 7.8, "effective_density_of_valence_states_at_300_K_per_cm3": 5.4e+20, "valence_top_at": "zone-boundary point k = (0.5, 0.5, −0.5)", "distance_to_the_next_valence_band_of_its_spin_eV": 0.0, "distance_to_the_valence_top_of_the_other_spin_eV": 1.63}, "structure": {"cell": {"a": 5.668, "b": 15.915, "c": 13.057, "beta": 92.11}, "sites": [["Pb", "8f", 0.2048, 0.0134, 0.127], ["Pb", "8f", 0.2247, 0.328, 0.1416], ["V", "8f", 0.2127, 0.3266, 0.5902], ["O", "8f", 0.1521, 0.1007, 0.3438], ["F", "4e", 0, 0.419, 0.25], ["F", "4e", 0, 0.9181, 0.25], ["F", "8f", 0.0418, 0.2244, 0.4901], ["F", "8f", 0.1033, 0.333, 0.8704], ["F", "8f", 0.111, 0.3929, 0.472], ["F", "8f", 0.1208, 0.0575, 0.9524], ["F", "8f", 0.2449, 0.2689, 0.3222]], "relaxed_in": "r²SCAN+U (U = 1 eV on V)", "starting_structure": "a measured one from the Crystallography Open Database"}, "ground_state": {"method": "r²SCAN+U", "program": "dft", "energy_above_hull_meV_per_atom": 0, "magnetic_order": "ferromagnetic", "kind_of_order_is_decided_in_this_method": false}, "notes_on_the_results": {"notes": ["Holes, whose edge lies at the zone-boundary point k = (0.5, 0.5, −0.5): 8.94 mₑ at 9° from the normal to the bc plane, 23.5 at 9° from c and 170 along b, with a harmonic mean of 18.7. Their density-of-states mass, that of one band with both spins which would hold as many carriers as all their valleys do, is 7.75 mₑ. At the edge's own wavevector, the next band of its spin lies 0.06 eV lower. Among the states within 0.1 eV of the edge, that vertical distance falls to zero. The other spin's edge lies about 1.63 eV lower.", "The gap of these bands, 2.24 eV, is well under HSE06's, 3.96, but HSE06 can overstate the gaps of such compounds, so either may be the nearer.", "The remaining notes are on the crystal's structure and ground state.", "The magnetic order is undecided, since the lowest states are too close to rank with confidence.", "The gap depends on the order: in r²SCAN+U and on the same k-points, another state, with opposed spins and no net moment, has a gap that is 0.11 eV wider."], "on_the_method": {"known_error": "We have no test on magnets or on bands as narrow as its electrons' and holes', whose masses depend strongly on the functional and the U, and whose real carriers often hop as small polarons."}}, "run_times": {"this_property": ["r²SCAN+U single point with band energies, 6 runs (40 atoms, 80 k-points, spin-polarised): from 38 s (bands at 2 k-points) to 4.6 min (bands at 320 k-points) on 16 vCPUs (AMD EPYC), summing to 15 min.", "BoltzTraP2, band interpolation and Boltzmann transport (40 atoms, 12 bands, 263 irreducible k-points): 5 s on 4 vCPUs (AMD EPYC).", "Together these used 4.0 vCPU-hours."]}}